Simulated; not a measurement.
{"formula": "La2ZnIrO6", "space_group": "P2_1/c", "property": "electronic permittivity and Born charges", "method": {"name": "HSE06 perturbation theory, with the ions held, on the structure from r²SCAN, in its magnetic order", "program": "dft", "known_error": "In our tests of HSE06 on 15 magnetic insulators, beside four in which it gave no value or didn't finish, the electronic permittivity was typically 6% from the measured one, and no crystal's mean error was much over 10%, except in two compounds of Eu, whose values were 20 and 51% too high, but no tested crystal had a moment on a 4d or 5d metal."}, "notes": ["The indices and the reflectance, at normal incidence, hold well below the gap and above the vibrations, and the polarisability is by Clausius and Mossotti's relation. A single permittivity is a mean over directions, and the single index and the reflectance follow from the mean electronic permittivity. The principal indices are listed lowest first, and the birefringence is their spread.", "Tensors have x along a and y in the plane of a and b, and a Born tensor is that of the atom at its site's listed position, with a row for each direction of the field. An element's sites are numbered in the structure's order.", "The structure's stability wasn't tested in HSE06.", "The values leave out spin–orbit coupling.", "The remaining notes are on the crystal's structure and ground state.", "The magnetic orders were compared without spin–orbit coupling, which is strong on Ir, and can change which is lowest.", "r²SCAN can choose the wrong magnetic order, or give one to a crystal that really has none."], "caution": "Some of these results are doubtful; see the notes after them.", "values": {"electronic_permittivity": 5.23, "refractive_index": 2.29, "principal_refractive_indices": [2.254, 2.3, 2.305], "birefringence": 0.051, "reflectance_below_the_gap": 0.153, "electronic_polarisability_Å3_per_formula_unit": 17.6, "electronic_permittivity_tensor": [[5.08, 0, 0.02], [0, 5.29, 0], [0.02, 0, 5.31]], "born_charges_e": [{"site": "La", "mean": 4.29, "tensor": [[4.38, 0.18, 0.24], [0.37, 4.31, 0.18], [-0.13, 0.38, 4.19]]}, {"site": "Zn", "mean": 2.91, "tensor": [[2.81, 0.13, -0.28], [-0.25, 2.96, 0.03], [0.24, 0.01, 2.97]]}, {"site": "Ir", "mean": 3.43, "tensor": [[2.88, 0.97, -0.21], [0.94, 3.4, 0.18], [-0.19, 0.34, 4.0]]}, {"site": "O1", "mean": -2.37, "tensor": [[-2.69, 0.37, -0.15], [0.36, -2.33, 0.09], [-0.24, 0.03, -2.09]]}, {"site": "O2", "mean": -2.56, "tensor": [[-2.27, -0.8, -0.26], [-0.68, -3.21, -0.49], [-0.17, -0.46, -2.21]]}, {"site": "O3", "mean": -2.53, "tensor": [[-2.26, 0.11, 0.42], [0.12, -1.96, 0.08], [0.52, 0.12, -3.38]]}]}, "structure": {"cell": {"a": 5.59, "b": 5.723, "c": 9.631, "beta": 125.12}, "sites": [["La", "4e", 0.2348, 0.0523, 0.7487], ["Zn", "2a", 0, 0, 0], ["Ir", "2d", 0.5, 0, 0.5], ["O", "4e", 0.1552, 0.2052, 0.4516], ["O", "4e", 0.2588, 0.7132, 0.4543], ["O", "4e", 0.3427, 0.0193, 0.2542]], "relaxed_in": "r²SCAN", "starting_structure": "a calculated one from the Materials Project"}, "ground_state": {"method": "r²SCAN", "program": "dft", "energy_above_hull_meV_per_atom": 12, "magnetic_order": "ferromagnetic", "kind_of_order_is_decided_in_this_method": false}, "notes_on_the_results": {"notes": ["Where the gap without exact exchange is narrow or closed, as it is here, HSE06's electronic permittivity can be far off.", "The remaining notes are on the crystal's structure and ground state.", "The magnetic order is undecided, since the lowest states are too close to rank with confidence.", "The gap depends on the order: in r²SCAN and on the same k-points, another state, with opposed spins and no net moment, has a gap that is 0.16 eV wider.", "Without a U, the gap in r²SCAN of a compound with moments on an open d shell can be several times too narrow."]}, "run_times": {"this_property": ["HSE06 single point (20 atoms, 36 k-points, spin-polarised): 64 s on 16 vCPUs (AMD EPYC).", "HSE06 DFPT permittivity and Born charges with their ground state (20 atoms, 36 k-points, spin-polarised): 27 min on 32 vCPUs (AMD EPYC).", "Together these used 15 vCPU-hours."]}}